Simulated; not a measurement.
{"formula": "CsTmZnSe3", "space_group": "Cmcm", "property": "point defect", "of": {"defect": "N on Se's site", "site": ["Se", "4c", 0, 0.946, 0.25]}, "method": {"name": "r²SCAN+rVV10 supercell at one k-point, searched from several starting structures in PBEsol, corrected for its size, and set against HSE06's band edges", "program": "VASP 6.6.1, with our DFT code for the band edges and the permittivity, and pydefect 0.10.1 for the correction", "known_error": "Twenty-four acceptors' levels were 0.26 eV from measured ones on average, and mostly too deep, and localised holes were up to 0.8 eV too deep; formation energies were 0.5 eV off for Schottky and Frenkel pairs, nearly all in halides, and a like calculation of neutral oxygen vacancies was 0.8 eV off."}, "notes": ["Charges from +3 to −1 were calculated, in a supercell of 48 atoms whose images lie 10.0 Å apart. There, at one mean-value k-point, away from Γ, VASP relaxed 21 defect structures with PBEsol, and then, with r²SCAN+rVV10, the best at each charge that the defect held. A relaxation stops, often at its first step in the second functional, once it is predicted to gain under 4 meV more in the first or 8 meV in the second, and that gain is counted. One that runs out of steps may have up to 50 meV left. The size correction (after Kumagai and Oba) uses a static permittivity of 6.7 to 12.2 by axis. Of two sites it is on the one that is lowest at a charge of −1, by 0.20 eV in PBEsol. Its other charges were started only there, and on another site its levels may differ.", "The competing phases have Tm only as trivalent, so a real phase with another valence could raise the defect's least cost.", "The remaining notes are on the crystal's structure and ground state.", "Tm is calculated as trivalent, with its 4f electrons held in the core, so their moment and levels are left out. Its PAW file is pslibrary's, regenerated with an added f projector that was set by agreement with VASP.", "Tm's empty 4f level may really lie below the conduction band, and narrow the gap.", "The gap in r²SCAN+rVV10 is usually too narrow, unless a real 4f level lies inside it."], "caution": "Some of these results are doubtful; see the notes after them.", "structure": {"cell": {"a": 4.08, "b": 15.806, "c": 10.761}, "sites": [["Cs", "4c", 0, 0.2583, 0.25], ["Tm", "4a", 0, 0, 0], ["Zn", "4c", 0, 0.5407, 0.25], ["Se", "4c", 0, 0.946, 0.25], ["Se", "8f", 0, 0.3822, 0.5556]], "relaxed_in": "r²SCAN+rVV10", "starting_structure": "a measured one from the Crystallography Open Database"}, "values": {"host_band_gap_eV": 3.07, "stable_charges": [0, -1], "further_charges_may_be_stable": true, "transition_levels": [{"charges": "0/-1", "above_valence_band_eV": 0.43, "below_conduction_band_eV": 2.64, "kind": "hole localised at the defect"}], "formation_energy_with_fermi_level_at_valence_band_top_eV": {"+2": 3.14, "+1": 3.11, "0": 2.31, "-1": 2.73}, "formation_energy_with_fermi_level_in_mid_gap_eV": 1.2, "growth_for_these_energies": {"favours_the_defect": "most", "chemical_potentials_from_elements_at_0_K_eV": {"N": -1.03, "Se": -1.66}, "in_equilibrium_with": ["N₂ gas at 1000 K and 1 bar", "solid TmN from the Materials Project", "solid Cs₂ZnSe₂ (structure by analogy)", "solid Cs₂Zn₃Se₄ (structure by analogy)"]}, "unpaired_electrons": {"0": 1, "-1": 0}}, "ground_state": {"method": "r²SCAN+rVV10", "program": "our DFT code", "energy_above_hull_meV_per_atom": 0, "magnetic_order_without_4f_moments": "none"}, "notes_on_the_results": {"notes": ["Aligned by the mean electrostatic potential, HSE06's valence-band top lies 0.29 eV below r²SCAN+rVV10's, and its conduction-band bottom 0.19 eV above r²SCAN+rVV10's, whose gap is 2.59 eV with the supercell's settings. The 4f electrons of Tm are held in the core, so any band edge, level or trapping that they would bring is left out. Unless it is said below, a deep level stays put while those edges move, so its depth changes by that edge's shift.", "At the level (0/−1) the hole is localised on a single N (one with 2 Tm and 2 Zn neighbours). Its energy is taken from the orbital that it empties, in the distorted cell with that orbital filled, since r²SCAN would spread it out, and moves with the valence-band top from r²SCAN to HSE06. In our tests holes that spread this far over their neighbours came out 0.2 to 0.3 eV too deep in a cell of the usual size. It isn't known whether the defect can turn positive, since no starting structure put a second hole into the first one's distortion.", "At a charge of −1, it has 2 Zn at 2.07 Å and 2 Tm at 2.23 Å, where Se had 2 Zn at 2.53 Å and 2 Tm at 2.82 Å, and lies 0.6 Å off the site. At a charge of 0 the defect has the localised hole. 52% of its orbital is on one N. The N's 2 bonds to Zn, of 2.07 Å, lengthen by 0.01 Å, and its 2 bonds to Tm, of 2.23 Å, lengthen by 0.15 Å.", "The following capture's numbers are only for information, and aren't settled, since the carrier is loosely trapped, and in GaN such a one's emission came out 0.8 eV too low. At a charge of 0 the defect can capture an electron from the conduction-band bottom, which frees 2.64 eV. The atoms then move, by 3.6 amu^½ Å in mass-weighted distance, and give 0.57 eV to phonons, so the emission peaks at 2.07 eV. Of that relaxation, 0.19 eV is the correction for the cell's size, mostly for the ions' polarisation beyond it. The motion and its forces are only those within the cell. By the forces that set off that motion, the phonons' mean energy is 20 meV, and so the Huang–Rhys factor is 28. That makes the band 0.25 eV wide at half its height in the cold, and 0.41 eV at 300 K. The two states' parabolas cross 1.9 eV up, which is the classical barrier to capture without light. Any error in HSE06's gap passes into these energies.", "With the Fermi level at the valence-band top, the formation energy is 3.52 eV at a charge of +3. By these runs that charge is never stable, and in a larger cell the defect may not keep it.", "N₂ is taken as no richer than at 1000 K and 1 bar, and all else is at 0 K. With the Fermi level less than 0.33 eV below the conduction-band bottom its energy is below zero, so it would form until it had pushed the Fermi level back.", "Only the nearest neighbours are listed, so longer bonds may be left out. HSE06 often makes so wide a gap too narrow, by a few tenths of an eV or, in the widest, by over 2 eV, so levels may lie further from one edge or both than is given, and one just inside the true gap may be missed. The edges' error also passes into the formation energies of charged states, and of those with a shallow or localised carrier."]}, "run_times": {"this_property": ["Our DFT code, r²SCAN single point, 2 runs (12 atoms): 14 s (48 k-points) and 20 s (120 k-points) on 4 vCPUs (Intel Xeon).", "Our DFT code, r²SCAN single point with band energies (12 atoms, 48 k-points, bands at 52 k-points): 13 s on 16 vCPUs (Intel Xeon).", "Our DFT code, r²SCAN single point with band energies, 2 runs (12 atoms): 13 s (48 k-points, bands at 8 k-points) and 27 s (81 k-points, bands at 4 k-points) on 4 vCPUs (Intel Xeon).", "Our DFT code, HSE06 single point with band energies (12 atoms, 48 k-points, bands at 1 k-point): 2.8 min on 16 vCPUs (Intel Xeon).", "Our DFT code, r²SCAN DFPT Γ-point phonons, permittivity and Born charges with their ground state (12 atoms, 81 k-points, 768-point k-mesh for the field's response in a reduced basis): 26 min on 16 vCPUs (Intel Xeon).", "pydefect, finite-size charge corrections, 31 runs: 2 to 4 s each on 4 vCPUs, summing to 73 s.", "Its runs, timed or not, include those on the perfect crystal, and any on an element, but not those behind its hull of competing phases."]}}